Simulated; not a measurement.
{"formula": "CaNb2O6", "space_group": "Pbam", "property": "Bader charges", "method": {"name": "r²SCAN, with Bader's analysis of the density", "program": "our DFT code", "known_error": "In our tests on over 100 crystals, our DFT code's and VASP's mean charges of an element differed by 0.01 e in the median, and by about 0.3 e at most, in perchlorates, where our DFT code's match a calculation with all the electrons."}, "notes": ["Sites are numbered by element in the order of the structure's list, and are given only where an element's atoms differ by 0.05 e or more.", "A Bader charge is not an oxidation state: in a salt it's usually smaller, and in an alloy it also counts how the atoms share the space.", "Our own script averages the atoms' charges, and gives any maximum of the density on a bond between two like atoms of a non-metal or metalloid to those atoms.", "The remaining notes are on the crystal's structure and ground state.", "In a wide-gap oxide of Ti, V, Nb, Ta, Mo or W, the gap in r²SCAN is typically 0 to 15% below the measured edge of absorption, by our tests."], "values": {"mean_charges_e": {"Ca": 1.68, "Nb": 2.86, "O": -1.23}, "charges_of_unlike_sites_e": {"O1": -1.23, "O2": -1.19, "O3": -1.28}, "mean_basin_volumes_Å3": {"Ca": 13.1, "Nb": 9.2, "O": 14.4}}, "structure": {"cell": {"a": 5.53, "b": 11.225, "c": 3.792}, "sites": [["Ca", "2a", 0, 0, 0], ["Nb", "4h", 0.0399, 0.3578, 0.5], ["O", "4g", 0.1126, 0.3764, 0], ["O", "4h", 0.1068, 0.7888, 0.5], ["O", "4h", 0.2322, 0.5375, 0.5]], "relaxed_in": "r²SCAN", "starting_structure": "a guess, made by putting other elements into another crystal's structure, and relaxing or resizing it with learned potentials"}, "ground_state": {"method": "r²SCAN", "program": "our DFT code", "energy_above_hull_meV_per_atom": 61, "magnetic_order": "none"}, "notes_on_the_results": {"notes": ["The remaining notes are on the crystal's structure and ground state.", "The crystal lies 61 meV per atom above another structure of this formula, a measured one (COD 9000191) in space group Pbcn."]}, "run_times": {"this_property": ["Our DFT code, r²SCAN single point with Bader charges (18 atoms, 180 k-points): 23 s on 4 vCPUs (AMD EPYC)."]}}